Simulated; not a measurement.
{"formula": "ZrPd3Zn2", "space_group": "P4/mmm", "property": "magnetic ground state among collinear orders", "method": {"name": "r²SCAN", "program": "dft", "known_error": "On metals with no moment on V to Ni or in an f shell in our tests, it told rightly whether a magnet has a net moment or is an antiferromagnet in 4 of 7, gave moments to 7 of 18 that have no magnetic order, and made weak magnets' moments several times too large. Its competing phases and elements may have used any of our builds. Put on one zero, their energies agreed within 0.13 meV per atom in nine of ten, but about one magnetic run in fifty ended in another state."}, "notes": ["The moments are spins alone, and a site's is that within a sphere whose radius is about 0.4 of its atom's shortest bond."], "caution": "Some of these results are doubtful; see the notes after them.", "values": {"magnetic_order": "antiferromagnetic", "kind_of_order_is_decided_in_this_method": false, "net_moment_μB_per_formula_unit": 0.0, "site_moments_μB": {"Zr": [0.25, -0.25]}, "list_of_orders": [{"order": "the ground state's order (spins opposed in all of the Zr–Zr pairs at 10.23 Å)", "energy_meV_per_magnetic_atom": -0.4}, {"order": "parallel spins", "energy_meV_per_magnetic_atom": 0}, {"order": "no moments", "energy_meV_per_magnetic_atom": 13.8}]}, "structure": {"cell": {"a": 2.998, "c": 10.225}, "sites": [["Zr", "1a", 0, 0, 0], ["Pd", "1d", 0.5, 0.5, 0.5], ["Pd", "2h", 0.5, 0.5, 0.195], ["Zn", "2g", 0, 0, 0.3464]], "relaxed_in": "r²SCAN", "starting_structure": "a calculated one from the Alexandria database"}, "ground_state": {"method": "r²SCAN", "program": "dft", "energy_above_hull_meV_per_atom": 58}, "notes_on_the_results": {"notes": ["By their coarse meshes of k-points, the list's energies can be several meV off.", "The magnetic order is undecided, since the lowest states are too close to rank with confidence. One of them has a net moment of 0.4 μB per formula unit, and the values are for another. Spins are parallel out to 9.48 Å, and opposed in all of the Zr–Zr pairs at 10.23 Å and in all at 10.66 Å. The spins form alternating (001) layers, 10.2 Å apart. DFT often gives a metal weak moments that the real one lacks, so this one's may not be real.", "This is the lowest state found from seven collinear starts. The list's distances and energies, per Zr, are from rougher runs with fewer k-points, on the structure relaxed from parallel spins. With the full k-points, and relaxed only where that promised a gain, this state lies 0.6 meV per Zr below parallel spins. Relaxing this order promised next to no gain, so its structure is the one to which the parallel start relaxed."]}}